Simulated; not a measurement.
{"formula": "Ca3N2", "space_group": "R-3c", "property": "point defect", "of": {"defect": "interstitial Li"}, "method": {"name": "HSE06 supercell at one k-point, with the atoms held where r²SCAN left them after a search in PBEsol, and corrected for its size", "program": "VASP 6.6.1, with our DFT code for the band gap and the permittivities, and pydefect 0.10.1 for the correction"}, "notes": ["Charges from +1 to −1 were calculated, in a supercell of 60 atoms whose images lie 10.9 Å apart. There, at one mean-value k-point, away from Γ, VASP relaxed six defect structures with PBEsol, and then, with r²SCAN, the best at each charge that the defect held. A relaxation stops, often at its first step in the second functional, once it is predicted to gain under 4 meV more in the first or 8 meV in the second, and that gain is counted. One that runs out of steps may have up to 50 meV left. The size correction (after Kumagai and Oba) uses a static permittivity of 13 to 20 by axis.", "Only its likeliest places were calculated, so a lower one may have been missed. Only the nearest neighbours are listed, so longer bonds may be left out.", "A shallow level's depth isn't the hybrid's own, since the model takes its mass and permittivity from the study in r²SCAN.", "The remaining notes are on the crystal's structure and ground state.", "A real form can lie above another if it is made at high pressure or temperature. DFT can also misrank two forms, as r²SCAN puts rutile above anatase, and hcp Co above bcc.", "The gap in r²SCAN is typically 20 to 30% too narrow, by our tests."], "caution": "Some of these results are doubtful; see the notes after them.", "values": {"host_band_gap_eV": 1.72, "stable_charges": [1, 0], "transition_levels": [{"charges": "+1/0", "above_valence_band_eV": 1.7, "below_conduction_band_eV": 0.02, "kind": "shallow donor"}]}, "structure": {"cell": {"a": 6.162, "c": 16.507}, "sites": [["Ca", "18e", 0.2991, 0, 0.25], ["N", "12c", 0, 0, 0.1461]], "relaxed_in": "r²SCAN", "starting_structure": "a calculated one from the Materials Project"}, "ground_state": {"method": "r²SCAN", "program": "our DFT code", "energy_above_hull_meV_per_atom": 17, "magnetic_order": "none"}, "notes_on_the_results": {"notes": ["VASP then ran HSE06 on two of the defect's structures and on the perfect cell, with the atoms held. Those are the states that were stable in r²SCAN or might become so, and the hybrid hasn't tested any other charge. The valence-band top is the perfect cell's highest level, moved by r²SCAN's step from its k-point to the true top, and the gap of 1.7 eV is HSE06's by our DFT code.", "As the Fermi level rises through the gap, the defect's charge goes from +1 to 0. (+1/0) is shallow: no deeper state of its electron was found, and a hydrogen-like model with a calculated band mass of 0.3 free-electron masses binds it by roughly 0.018 eV. No negative state was found to be stable in the gap.", "Counting from the valence-band top, the study from r²SCAN's energies, in the same gap, has (+1/0) shallow, about 0.018 eV from the conduction-band bottom by a hydrogen-like model.", "At a charge of +1, it has 2 N at 2.03 Å.", "In HSE06 some of the charge is in a band at a charge of 0, so that state is left out.", "These further numbers aren't settled. A state at a charge of 0 isn't counted, since some of the charge is in a band. If it is counted, then by HSE06's own states, at +1 and 0, (+1/0) lies 0.42 eV inside the conduction band. The energy of so spread an electron depends on the cell. At its one k-point, the perfect crystal's lowest empty level lies 0.74 eV above the conduction-band bottom, and the electron gains up to 0.12 eV by exchange with itself.", "The remaining notes are on the crystal's structure and ground state.", "The crystal lies 17 meV per atom above another structure of this formula, one from the Materials Project in space group Ia-3."], "on_the_method": {"known_error": "This sort of defect wasn't checked systematically, but donors' levels deeper than 0.1 eV were 0.3 eV from measured ones on average, and anion vacancies' 0.5 eV."}}, "run_times": {"this_property": ["Our DFT code, r²SCAN single point (10 atoms, 4×4×4 k-mesh): 5 s on 4 vCPUs (Intel Xeon 6975P-C).", "Our DFT code, HSE06 single point with band energies (10 atoms, 108 k-points, bands at 1 k-point): 48 s on 16 vCPUs (Intel Xeon).", "Our DFT code, r²SCAN single point with band energies (10 atoms, 100 k-points, bands at 4 k-points): 6 s on 4 vCPUs (Intel Xeon).", "Our DFT code, r²SCAN DFPT Γ-point phonons, permittivity and Born charges with their ground state (10 atoms, 5×5×5 k-mesh, further k-points of its own for the field's response): 27 s on 16 vCPUs (AMD EPYC).", "pydefect, finite-size charge corrections, 7 runs: 2 to 4 s each on 4 vCPUs, summing to 21 s.", "Its runs, timed or not, include those on the perfect crystal, and the semilocal search for the defect's structures."]}}